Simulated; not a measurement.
{"formula": "LaAgOS", "space_group": "P4/nmm", "property": "quasiparticle band gap", "method": {"name": "G₀W₀ from r²SCAN with the DFT code's correction for the incomplete basis and the self-energy's off-diagonal terms, without phonons or spin–orbit coupling, but for the values that name the coupling", "program": "The DFT code, with the basis correction and the off-diagonal terms from", "known_error": "In our tests on 29 compounds of Ag, G₀W₀ from r²SCAN with the basis correction and the self-energy's diagonal alone missed 16 measured band gaps by 0.2 eV on average (by 7% in the median) and by 0.4 at worst, and was too wide in 4 and too narrow in 12. It lay from 0.27 eV below to 0.70 eV above the 13 measured optical gaps, which excitons can lower, and differed from them by 9% in the median. Spin–orbit coupling was included in those tests."}, "notes": ["For the gap with spin–orbit coupling, each band edge is moved as the coupling moves it in r²SCAN."], "values": {"band_gap_eV": 2.59, "gap_type": "direct", "valence_top_at": "Γ", "conduction_bottom_at": "Γ", "least_direct_gap_eV": 2.59, "numerical_error_eV": 0.25, "quasiparticle_weight_at_valence_top": 0.77, "quasiparticle_weight_at_conduction_bottom": 0.8, "gap_between_the_same_states_in_r²SCAN_eV": 1.77, "gap_between_the_same_states_with_bare_exchange_eV": 8.8, "band_gap_with_spin_orbit_eV": 2.57, "least_direct_gap_with_spin_orbit_eV": 2.57}, "structure": {"origin_choice": 2, "cell": {"a": 4.069, "c": 9.1}, "sites": [["Ag", "2a", 0.75, 0.25, 0], ["La", "2c", 0.25, 0.25, 0.3646], ["O", "2b", 0.75, 0.25, 0.5], ["S", "2c", 0.25, 0.25, 0.8081]], "relaxed_in": "r²SCAN", "starting_structure": "a measured one from the Crystallography Open Database"}, "ground_state": {"method": "r²SCAN", "program": "dft", "energy_above_hull_meV_per_atom": 0, "band_gap_eV": 1.77, "magnetic_order": "none"}, "notes_on_the_results": {"notes": ["On 50 k-points, with the screening and the empty bands cut off at 100 eV, G₀W₀'s gap is an unconverged 2.27 eV between the two states that form the edges with the basis correction, but before the bands mix. Extrapolating the mesh, from 16 and 50 points, changes that by 0.00 eV. The DFT code's own correction for the incomplete basis, taken from two further runs on that finer mesh, one without it and one with it and with the program's own choice of bands and screening cutoff, changes it by +0.34 eV. The self-energy's off-diagonal terms, which let the bands mix, are from one more run on that mesh, with more bands, and change the gap by −0.03 eV. The numerical error is about ±0.25 eV, mostly from the basis. The basis's share of that error isn't measured for this crystal, but is taken as 40% of the correction, and at least 0.25 eV. That of the mixing is taken as 1% of the gap.", "r²SCAN can mix the empty f levels of La with the d levels, which the off-diagonal terms can undo.", "The weights Z, the gaps between the same states and any remark on the bands' order are for the states before they mix.", "The compact d and f levels of Ag and La converge very slowly with the basis in GW, so where they form a band edge, the gap rests on the DFT code's correction for that basis, and may be off by a few tenths of an eV.", "Spin–orbit coupling changes r²SCAN's gap by under 0.02 eV.", "The quasiparticle equation is linearised, but for the off-diagonal terms' effect, which is the difference between its roots with and without them. The weights Z are from the runs without the basis correction.", "The DFT code gives the quasiparticle levels and their correction for the basis, and our own scripts extrapolate them in k-points and interpolate them onto a denser mesh of k-points."]}, "run_times": {"this_property": ["G₀W₀@r²SCAN quasiparticle energies with their ground state, 2 runs (8 atoms, 384 bands, 100 eV screening cutoff): 16 s (16 k-points) and 39 s (50 k-points) on 4 vCPUs (AMD EPYC).", "r²SCAN single point with band energies (8 atoms, 64 k-points, bands at 12 k-points): 6 s on 4 vCPUs (AMD EPYC).", "G₀W₀@r²SCAN quasiparticle energies without the basis correction, with their ground state (8 atoms, 50 k-points, 384 bands, 100 eV screening cutoff): 58 s on 4 vCPUs (Intel Xeon).", "G₀W₀@r²SCAN quasiparticle energies with the basis correction, with their ground state (8 atoms, 50 k-points, 269 bands, 100 eV screening cutoff): 51 s on 4 vCPUs (Intel Xeon).", "G₀W₀@r²SCAN quasiparticle energies with the basis correction and off-diagonal terms, with their ground state (8 atoms, 50 k-points, 334 bands, 100 eV screening cutoff): 11 min on 4 vCPUs (Intel Xeon).", "r²SCAN+SOC single point with band energies (8 atoms, 64 k-points, with a search for the band edges over many further k-points): 8 s on 16 vCPUs (AMD EPYC).", "Together these used 57 vCPU-minutes."]}}